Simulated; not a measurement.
{"formula": "Na3BiO4", "space_group": "P2/c", "property": "band gap under pressure", "method": {"name": "r²SCAN, from cells of slightly less and more volume with the shape and atoms relaxed, at 0 K", "program": "dft", "known_error": "In our tests of r²SCAN on nine mostly stiff crystals without moments, the gap's dE/d ln V was on average 1.0 eV from the measured one and its dE/dP 7 meV per GPa, though a soft crystal's error per GPa can be many times that."}, "notes": ["The slopes leave out spin–orbit coupling, which can change them.", "The remaining notes are on the crystal's structure and ground state.", "The gap in r²SCAN is typically 20 to 30% too narrow, by our tests."], "caution": "The crystal's structure or ground state is in some doubt; see the notes after the results.", "structure": {"cell": {"a": 5.839, "b": 6.676, "c": 5.652, "beta": 109.81}, "sites": [["Na", "2e", 0, 0.1023, 0.25], ["Na", "2e", 0, 0.6292, 0.25], ["Na", "2f", 0.5, 0.8816, 0.25], ["Bi", "2f", 0.5, 0.363, 0.25], ["O", "4g", 0.2646, 0.1538, 0.0315], ["O", "4g", 0.2913, 0.3989, 0.5012]], "relaxed_in": "r²SCAN", "starting_structure": "a measured one from the Crystallography Open Database"}, "values": {"gap_slope_with_pressure_meV_per_GPa": 34.9, "gap_slope_with_log_volume_eV": -2.38, "least_direct_gap_slope_with_log_volume_eV": -2.78, "hydrostatic_bulk_modulus_GPa": 68.2}, "ground_state": {"method": "r²SCAN", "program": "dft", "energy_above_hull_meV_per_atom": 0, "band_gap_eV": 1.66, "band_gap_with_spin_orbit_eV": 1.68, "magnetic_order": "none"}, "notes_on_the_results": {"notes": ["With 2% less and more volume (steps of 0.02 in ln V), and the shape and atoms relaxed, the pressure changes by +1.43 and −1.30 GPa, which is a bulk modulus of 68.2 GPa. Each 1% of volume changes a by 0.41%, b by 0.33% and c by 0.27%, and the angles too.", "The r²SCAN gap changes by +48 meV when squeezed and by −47 meV when stretched, so dE/d ln V is −2.38 eV and dE/dP is 34.9 meV per GPa.", "The least direct gap changes by +56 meV when squeezed and by −55 meV when stretched, so its dE/d ln V is −2.78 eV and its dE/dP is 40.7 meV per GPa.", "The remaining notes are on the crystal's structure and ground state.", "Learned potentials relaxed some other structures of this formula and put them higher, and DFT didn't calculate them, so one may still be lower."]}, "run_times": {"this_property": ["r²SCAN relaxation in a fixed cell, 7 runs (16 atoms, 192 k-points): from 11 s (1 step) to 26 s (6 steps) on 16 vCPUs (AMD EPYC), summing to 2.0 min.", "r²SCAN single point with band energies (16 atoms, 48 k-points, bands at 53 k-points): 11 s on 4 vCPUs (AMD EPYC).", "r²SCAN single point with band energies, 2 runs (16 atoms, 48 k-points, bands at 68 k-points): 6 to 8 s each on 16 vCPUs (AMD EPYC).", "Together these used 36 vCPU-minutes."]}}